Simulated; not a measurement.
{"material": "amorphous Sn₆₇Zr₂₀Ga₈W₅ oxide", "family": "amorphous oxide semiconductors", "design": {"base": "Sn", "second": "Ga", "second_percent": 8, "third": "Zr", "third_percent": 20, "fourth": "W", "fourth_percent": 5}, "nominal_atomic_percent": {"Ga": 2.66, "O": 66.78, "Sn": 22.26, "W": 1.66, "Zr": 6.64}, "method": "One cell of this glass, which learned potentials quenched from the melt and DFT then relaxed. One cell's values scatter about the glass's. Springs kept the hot anions from pairing. So fast a quench leaves more disorder than a real glass has, and the composition may really crystallise or unmix. VASP then calculated the cells in r²SCAN+rVV10 at one k-point, without spin. A cell counts as relaxed if no force is over 0.15 eV/Å. A learned potential proposes how the ions follow a strain or a field, and directions in which it slides are pinned. That can leave one cell's modulus a fifth too high. The moduli are Voigt's averages, an upper bound. Neighbours are counted within 1.32 times the cation's usual distance to its three nearest anions, and their means are over the cations. The mean bond length averages each kind of bond's median. The formation energy is from the elements' crystals and molecules, whose runs had their own cutoff and k-meshes, with no correction. The electrons' responses are plain r²SCAN's. ε∞ is from our DFT code, by perturbation theory on a 3×3×3 mesh, with the cells as VASP had relaxed them. The ions' part of κ is VASP's, with Born charges from a finite field at one k-point. The spectrum is VASP's, of independent electrons on a 3×3×3 mesh, with the empty bands raised by HSE06's shift. Tauc's line is fitted where α is 30,000 to 200,000 per cm, and no gap is given where it ends well below the cells' lowest transitions. The index is at 633 nm, from our DFT code's ε∞, with that spectrum's dispersion.", "check_against_measurements": {"summary": "Against measurements on dense films and bulk glasses of oxides and oxynitrides, this method's mean error, and its root-mean-square error in a change, were: density 1% low and 5% (45 cases); Young's modulus 18% low and 21% (29 cases); index 1% high and 3% (34 cases); dielectric constant κ 3% low and 37% (76 cases); Tauc gap 13% low and 23% (31 cases, and 1 with no value). Over amorphous materials of all sorts, they were 1% high and 2% for 50 bond lengths, and 1% high and 13% for 53 coordination numbers. No formation energy or thermal conductivity was compared. Those cases had ε∞ from VASP's finite field at one k-point, so the index and κ with our DFT code's ε∞ haven't been compared with measurements.", "properties": {"density": {"bar": "met", "least_change_taken_as_resolved": "12%"}, "Young's modulus": {"bar": "missed, with an error in a change of 21% (23% among films), against a bar of 11% and 64% for predicting no change", "least_change_taken_as_resolved": "26%"}, "refractive index": {"bar": "missed, with an error in a change of 4.1% among films, against a bar of 3.5% and 19% for predicting no change", "least_change_taken_as_resolved": "7%"}, "dielectric constant κ": {"bar": "missed, with an error in a change of 37% (45% among films), against a bar of 15% and 90% for predicting no change", "least_change_taken_as_resolved": "57%"}, "mean bond length": {"bar": "missed, with an error in a change of 2.7% among films, against a bar of 2% and 22% for predicting no change", "least_change_taken_as_resolved": "4%"}, "mean coordination number": {"bar": "missed, with an error in a change of 13% (15% among films), against a bar of 10% and 69% for predicting no change", "least_change_taken_as_resolved": "17%"}}}, "atoms_in_the_cell": {"Ga": 2, "O": 67, "Sn": 22, "W": 2, "Zr": 7}, "density_g_per_cm3": 6.15, "youngs_modulus_gpa": 104.865, "mean_coordination": 6.0, "mean_bond_length_angstrom": 2.059, "formation_energy_ev_per_atom": -2.175, "static_dielectric_constant": 17.453, "refractive_index": 2.093, "tauc_gap_ev": 3.496, "bulk_modulus_gpa": 104.091, "shear_modulus_gpa": 39.361, "electronic_dielectric_constant": 4.207, "hse06_gap_between_levels_at_gamma_ev": 2.904, "failures": [], "structure_from_the_learned_potential": {"cubic_cell_side_angstrom": 10.94, "positions_angstrom": {"Ga": [[9.679, 2.038, 6.793], [7.502, 4.21, 7.145]], "O": [[10.462, 5.975, 5.263], [2.193, 5.908, 4.599], [4.794, 1.177, 1.988], [7.242, 0.61, 7.812], [0.351, 4.125, 3.428], [7.528, 3.069, 2.89], [8.044, 7.967, 2.043], [5.166, 5.916, 4.444], [3.371, 10.076, 1.166], [3.144, 3.271, 8.239], [7.024, 5.382, 2.44], [5.86, 2.482, 8.636], [8.677, 4.789, 10.573], [4.365, 6.334, 1.654], [4.134, 8.095, 6.038], [3.379, 5.248, 10.249], [2.347, 2.116, 2.392], [6.683, 5.117, 8.556], [8.094, 2.156, 5.76], [5.255, 8.343, 3.261], [2.468, 7.975, 2.623], [9.056, 10.244, 1.414], [0.379, 2.316, 8.277], [10.058, 0.275, 7.242], [9.189, 7.934, 9.957], [5.915, 3.633, 6.333], [3.433, 7.873, 10.225], [0.915, 0.141, 1.471], [5.925, 9.249, 0.903], [8.865, 3.234, 8.029], [5.733, 4.204, 0.188], [9.789, 1.675, 2.797], [7.609, 7.782, 7.609], [7.06, 10.59, 3.239], [2.417, 2.865, 4.83], [1.029, 0.364, 4.299], [3.552, 2.812, 10.925], [1.371, 4.408, 6.761], [10.028, 0.458, 9.869], [4.643, 3.732, 3.046], [4.856, 0.471, 10.182], [3.857, 1.309, 6.365], [10.339, 8.338, 6.71], [9.202, 10.753, 4.753], [9.449, 6.071, 8.038], [1.553, 0.351, 6.982], [7.882, 1.989, 0.218], [0.8, 7.498, 10.833], [10.743, 8.994, 3.605], [0.469, 5.15, 9.466], [8.017, 8.046, 4.809], [6.845, 7.139, 10.85], [3.326, 9.636, 8.09], [10.638, 2.766, 0.319], [0.005, 2.707, 5.557], [3.728, 10.741, 4.001], [7.861, 5.252, 5.673], [0.59, 9.422, 8.769], [5.865, 1.864, 4.52], [1.948, 9.19, 5.168], [1.812, 6.974, 8.019], [7.411, 10.127, 9.736], [4.118, 5.713, 7.868], [5.493, 8.524, 8.833], [1.884, 0.653, 9.884], [2.055, 5.16, 1.638], [5.628, 10.401, 6.269]], "Sn": [[2.971, 1.088, 0.686], [7.927, 6.428, 9.348], [3.812, 4.315, 1.275], [2.042, 2.352, 6.792], [8.009, 8.949, 0.27], [3.753, 7.674, 8.029], [7.503, 3.891, 1.061], [5.894, 1.604, 6.589], [6.797, 9.559, 7.702], [3.952, 1.94, 3.738], [8.896, 6.987, 6.192], [2.442, 6.914, 0.817], [6.186, 7.1, 1.875], [8.724, 9.251, 3.438], [4.494, 9.498, 10.341], [10.067, 0.967, 0.905], [5.173, 10.234, 2.563], [2.215, 5.049, 8.54], [10.152, 3.638, 9.578], [0.667, 2.149, 3.595], [3.493, 10.179, 6.14], [6.734, 1.108, 9.789]], "W": [[0.525, 0.245, 8.776], [0.835, 4.861, 5.01]], "Zr": [[1.543, 9.77, 2.987], [7.986, 1.359, 3.923], [0.013, 9.995, 5.74], [3.755, 7.25, 4.246], [4.897, 4.187, 9.183], [0.053, 7.403, 9.019], [6.314, 4.355, 4.271]]}}, "structure_relaxed_by_dft": {"cubic_cell_side_angstrom": 10.925, "positions_angstrom": {"Ga": [[9.675, 2.032, 6.782], [7.502, 4.177, 7.126]], "O": [[10.449, 5.927, 5.242], [2.214, 5.861, 4.593], [4.858, 1.183, 1.966], [7.258, 0.604, 7.766], [0.379, 4.097, 3.379], [7.482, 3.057, 2.88], [8.042, 7.951, 2.053], [5.163, 5.915, 4.418], [3.356, 10.088, 1.148], [3.146, 3.259, 8.231], [7.036, 5.381, 2.46], [5.841, 2.456, 8.616], [8.673, 4.787, 10.564], [4.362, 6.357, 1.653], [4.123, 8.083, 6.046], [3.373, 5.27, 10.224], [2.351, 2.009, 2.328], [6.682, 5.09, 8.541], [8.079, 2.206, 5.753], [5.244, 8.331, 3.268], [2.451, 7.979, 2.626], [8.941, 10.262, 1.407], [0.388, 2.318, 8.268], [10.055, 0.268, 7.233], [9.164, 7.928, 9.94], [5.88, 3.634, 6.329], [3.428, 7.849, 10.227], [0.748, 0.037, 1.528], [5.911, 9.255, 0.894], [8.839, 3.188, 8.054], [5.759, 4.254, 0.189], [9.743, 1.695, 2.792], [7.593, 7.747, 7.589], [7.031, 10.566, 3.286], [2.412, 2.843, 4.801], [1.024, 0.38, 4.322], [3.64, 2.87, 10.875], [1.39, 4.392, 6.744], [9.991, 0.477, 9.842], [4.622, 3.727, 3.031], [4.858, 0.469, 10.161], [3.845, 1.303, 6.38], [10.318, 8.298, 6.726], [9.185, 10.757, 4.765], [9.425, 6.034, 8.024], [1.562, 0.363, 7.008], [7.866, 1.986, 0.219], [0.777, 7.497, 10.81], [10.724, 8.988, 3.658], [0.473, 5.145, 9.435], [8.005, 8.068, 4.826], [6.822, 7.127, 10.848], [3.332, 9.634, 8.129], [10.609, 2.764, 0.335], [0.003, 2.73, 5.523], [3.719, 10.74, 3.983], [7.846, 5.241, 5.654], [0.595, 9.42, 8.761], [5.845, 1.866, 4.52], [1.947, 9.185, 5.192], [1.816, 6.977, 7.997], [7.386, 10.103, 9.709], [4.128, 5.7, 7.845], [5.503, 8.497, 8.815], [1.871, 0.679, 9.936], [2.059, 5.155, 1.638], [5.604, 10.382, 6.272]], "Sn": [[3.152, 1.119, 0.606], [7.905, 6.413, 9.338], [3.837, 4.368, 1.26], [2.053, 2.353, 6.783], [7.974, 8.923, 0.269], [3.752, 7.658, 8.028], [7.51, 3.902, 1.066], [5.869, 1.604, 6.58], [6.804, 9.532, 7.665], [3.943, 1.935, 3.701], [8.884, 6.959, 6.172], [2.406, 6.921, 0.828], [6.188, 7.088, 1.904], [8.717, 9.251, 3.434], [4.486, 9.468, 10.314], [9.993, 0.964, 0.895], [5.17, 10.213, 2.569], [2.224, 5.05, 8.514], [10.147, 3.636, 9.574], [0.659, 2.122, 3.538], [3.48, 10.164, 6.164], [6.762, 1.104, 9.747]], "W": [[0.538, 0.262, 8.784], [0.839, 4.808, 4.985]], "Zr": [[1.539, 9.798, 2.963], [7.971, 1.354, 3.933], [0.014, 9.954, 5.735], [3.737, 7.236, 4.249], [4.897, 4.184, 9.172], [0.043, 7.398, 8.988], [6.305, 4.344, 4.272]]}}, "run_times": ["r²SCAN response to a field in our DFT code, 4 runs (97 to 100 atoms): 28 to 32 s each on one H100."]}